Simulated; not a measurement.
{"formula": "Fr3LuF6", "space_group": "I4/m", "property": "spin–orbit splittings at the band edges", "method": {"name": "r²SCAN with spin–orbit coupling", "program": "dft", "known_error": "In our tests on 11 semiconductors with no atom heavier than tellurium, r²SCAN's split-off energies were typically 5% under the measured ones (in Carrier and Wei, arXiv:cond-mat/0403409), while its gaps are usually too narrow, and its spin splittings have had only one test against measurement (Sakano et al., arXiv:1205.3005)."}, "notes": ["The bands, and so the gap, were made self-consistent with spin–orbit coupling, with no atom moved.", "The crystal has an inversion, which with time reversal keeps every level twofold, so no band's spins are split.", "r²SCAN puts lutetium's filled 4f level too high, so it may form the valence top here or mix into it, where a real crystal's doesn't.", "Coordinates of k are in the reciprocal axes of the conventional cell.", "The remaining notes are on the crystal's structure and ground state.", "Rough estimates, from structures that learned potentials relaxed, put some other structures of this formula higher, and DFT didn't calculate them.", "Nearly all the compounds of Fr from which the hull is built are copies of like elements' compounds, so a missing competing phase is likelier than usual.", "r²SCAN puts Lu's filled 4f levels above fluorine's 2p band, so a fluoride's gap can be too narrow in r²SCAN. In our tests two Lu fluorides' gaps lay 1.2 to 1.3 eV under those with Y in place of Lu, against 0.2 to 0.3 in HSE06.", "The gap of a halide in r²SCAN is typically 25 to 35% too narrow, by our tests.", "With spin–orbit coupling a gap in r²SCAN is usually too narrow, so it needn't be nearer the real one than the gap without."], "values": {"r²SCAN_gap_without_the_coupling_eV": 5.3, "r²SCAN_gap_with_the_coupling_eV": 4.67, "valence_top_at": "zone-boundary point k = (0, 0, 1)", "conduction_bottom_at": "Γ", "valence_spin_splitting_meV": 0, "valence_spin_splitting_coefficient_α_eV_Å": 0, "conduction_spin_splitting_meV": 0, "conduction_spin_splitting_coefficient_α_eV_Å": 0}, "structure": {"cell": {"a": 6.91, "c": 10.197}, "sites": [["Fr", "2a", 0, 0, 0], ["Fr", "4d", 0, 0.5, 0.25], ["Lu", "2b", 0, 0, 0.5], ["F", "4e", 0, 0, 0.2899], ["F", "8h", 0.2208, 0.3679, 0]], "relaxed_in": "r²SCAN", "starting_structure": "a guess, made by putting other elements into another crystal's structure, with its cell estimated from like compounds, by learned potentials and a fit to DFT's volumes"}, "ground_state": {"method": "r²SCAN", "program": "dft", "energy_above_hull_meV_per_atom": 0, "magnetic_order": "none"}, "notes_on_the_results": {"notes": ["Without the coupling, neither edge is a threefold level that lies clear of the other bands, so no split-off energy is given."]}, "run_times": {"this_property": ["r²SCAN+SOC single point with band energies (10 atoms, 4×4×4 k-mesh, with a search for the band edges over many further k-points): 1.9 min on 16 vCPUs (AMD EPYC)."]}}